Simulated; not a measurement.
{"formula": "CoAuGe2", "space_group": "R-3m", "property": "magnetocrystalline anisotropy and orbital moments", "method": {"name": "r²SCAN with spin–orbit coupling, in the projected form, by second variation, summed by tetrahedra", "program": "dft", "known_error": "On 20 ferromagnetic metals in our tests, given their measured structures and orders, it had the measured easy direction for 16 and the anisotropy constant within a factor of two for 10, but another order can reverse its sign. r²SCAN has no unique form for spins that can tilt. On 60 random magnets with small cells, in the DFT code but with smearing, older PAW data and coarser k-meshes, the spin–orbit part in its multicollinear form, which we trust less, differed from the projected form's by a median of 21%, and had the other sign for 6. In the projected form, second variation came within 10% of self-consistent runs for 56 of the 58 of those that had both."}, "notes": ["With so heavy an element, second variation can be a third off a self-consistent result.", "The anisotropy is for 0 K, and includes the dipolar energy. We haven't tested the orbital moments against measurements.", "The remaining notes are on the crystal's structure and ground state.", "r²SCAN puts the magnetic metals Cr, Fe and Co too low in energy beside many of their compounds, so one that has been made can seem unstable, most of all where that element is among its competing phases.", "r²SCAN can give a metal moments that are too large, or that the real one lacks, and can choose the wrong order."], "structure": {"cell": {"a": 2.974, "c": 25.179}, "sites": [["Co", "3a", 0, 0, 0], ["Au", "3b", 0, 0, 0.5], ["Ge", "6c", 0, 0, 0.4008]], "relaxed_in": "r²SCAN", "starting_structure": "a calculated one from the Alexandria database"}, "values": {"anisotropy_constant_MJ_per_m3": -2.58, "anisotropy_energy_meV_per_magnetic_atom": -1.0, "easy_plane_at_right_angles_to": "c", "direction_is_clear_of_the_k_point_error": true, "orbital_moments_μB": {"spins along c": {"Co": 0.044}, "spins along a": {"Co": 0.022}}}, "ground_state": {"method": "r²SCAN", "program": "dft", "energy_above_hull_meV_per_atom": 144, "magnetic_order": "antiferromagnetic"}, "notes_on_the_results": {"notes": ["In the calculated order, spins are parallel out to 7.87 Å, and opposed in all of the Co–Co pairs at 8.57 Å and in none at 8.92 Å. The real crystal's pattern can be another.", "Spin–orbit coupling is added to the collinear state by second variation. In r²SCAN the spin moments within atomic spheres are Co ±1.06 μB.", "The spins lie in the plane at right angles to c. Along c they cost 1.04 meV per magnetic atom more, so K = −2.58 MJ/m³, to within about 0.05 from the k-points and how they are summed.", "In meV per magnetic atom, the energy along a less that along c is made of −0.98 from spin–orbit coupling in second variation with smearing, −0.04 from removing the smearing and −0.02 from the dipolar fields between the atoms (without a sample's shape). Half the change in each element's spin–orbit energy is Co −0.67, Au −0.20, Ge −0.02. That splits what two elements cause together equally between them, and would add up to the first part if second order were exact.", "Orbital moments are means over a site's atoms, projected on orthogonalised (Löwdin) atomic orbitals, in second variation, and positive where parallel to the atom's spin.", "The dipolar part is summed over the spin density of the run without spin–orbit coupling. It leaves out each atom's field on itself, taking an atom to be all the points that lie nearest to it.", "In its projected form, r²SCAN sees the spin density only along the direction that is being tested, so a tilt of the spins away from that direction has no exchange field.", "The finest k-mesh has 2,888 points. The directions' energies are summed on it by tetrahedra, which have no smearing but converge more slowly with the k-mesh. The density, the spin and orbital moments and the elements' shares have a Gaussian smearing of 0.1 eV. The PAW data and the cutoff, of 561 eV, are the defaults of the DFT code."]}, "run_times": {"this_property": ["r²SCAN single point (8 atoms, 361 k-points, spin-polarised): 22 s on 4 vCPUs (Intel Xeon).", "NumPy and SciPy, dipolar sum over the spin density: 5 s on 4 vCPUs (Intel Xeon).", "r²SCAN single point with force-theorem magnetic anisotropy, continued from the converged state, 2 runs (8 atoms, 361 k-points, spin-polarised): 2.1 min and 5.5 min (2,888-point k-mesh for the non-self-consistent bands) on 4 vCPUs (Intel Xeon).", "Together these used 32 vCPU-minutes."]}}